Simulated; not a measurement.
{"material": "amorphous SiO₂/largely crystalline HfO₂ with an oxide layer of 50% Ba and 50% In, at 3.6×10¹⁴ cations/cm²", "family": "thinner and thicker dipole layers between amorphous silica and largely crystalline hafnia", "design": {"dopant": "Ba", "codopant": "In", "share": 50, "cations": 4}, "added_cations_1e14_per_cm2": {"Ba": 1.81, "In": 1.81}, "method": "Learned potentials made this structure. NEP89 quenched the two films, and PET-MAD relaxed them, and then, with every mass set to 25 u, melted the middle of the stack at 5000 K, held it at 3200 K for 4.5 ps, cooled it to 1400 K in 9 ps and then to 100 K, and relaxed it. r²SCAN at 500 eV (PAW, Γ point, dipole correction) then relaxed it for up to 12 steps, towards 0.12 eV/Å. Atoms tagged 0 stayed where the potentials put them, and those tagged 2 moved as one body. The undoped stacks' and crystalline oxides' values were calculated beforehand in the DFT code, with the same PAW files. A threshold shift is the vacuum step of a blank, which is the same stack with a layer of HfO₂, less this stack's. The blank's layer has as many cations as this one. What HSE06 adds to the blank is taken from a blank with eight. No cell was tested for whether bonds still join the silica to the hafnia.", "check_against_measurements": "At this dose the method failed its check. With La, Al and Y, mean shifts from the blank were 0.165 V off, where predicting no shift gives 0.166, though the three came out in the measured order. From the stack with no layer, which wasn't the check's zero, they were 0.05 V off. The measured values were interpolated or scaled from other doses, and the other elements and quantities are unchecked at this one. No measured shift was compared for Ba. No measured shift was compared for In.", "limits": "There is no silicon channel, gate metal or fixed charge, and the layer was put at the interface by hand. The potentials have no explicit long-range electrostatics. PET-MAD's energies favour large dipoles more than r²SCAN's do, so it probably exaggerates differences between layers. The slab's free faces can set its gap. The melt's height is fixed by an assumed volume for each oxide, which the added thickness mostly repeats.", "note": "This is one small glass. Its step scatters from glass to glass by 0.6 to 1.2 V, depending on the layer, so only the mean of many is a prediction. A state's shares are as the DFT code divides it among the atoms, and another division would give other shares.", "zero_of_the_shifts": "The blank only adds HfO₂ to HfO₂, which should shift nothing, yet its vacuum step lies 0.21 ± 0.05 V from that of the stack with no layer, for an unknown cause. So the zero of these shifts is unsure by about that much, and those from the blank were mostly more negative than the measured ones.", "threshold_shift_of_all_cells_V": {"mean": -0.468, "standard_error": 0.082, "cells": 128, "mean_from_the_stack_with_no_layer": -0.255}, "r2SCAN": {"vacuum_step_hafnia_less_silica_eV": -1.007, "slab_gap_eV": 4.369, "highest_filled_state_shares": {"O": 0.95, "Si": 0.0, "Hf": 0.05, "Ba": 0.0, "In": 0.0}, "lowest_empty_state_shares": {"O": 0.58, "Si": 0.05, "Hf": 0.12, "Ba": 0.02, "In": 0.24}, "threshold_shift_V": -0.699, "largest_force_left_eV_per_angstrom": 0.432, "dopants": {"Ba": {"effective_coordination_number": 6.12, "oxygen_bond_angstrom": 2.751, "share_of_its_oxygens_on_Si": 0.57, "share_of_its_oxygens_on_Hf": 0.57}, "In": {"effective_coordination_number": 4.75, "oxygen_bond_angstrom": 2.104, "share_of_its_oxygens_on_Si": 0.5, "share_of_its_oxygens_on_Hf": 0.62}}, "Si_O_Si_bridges": 44, "oxygens_on_one_Si": 8, "O_O_bonds": 0}, "structure_from_the_learned_potentials": {"cell_angstrom": [10.5, 10.5, 28.0], "elements": "O O O O O Si Si O Si Si Si Si O O O O O O Si O O O Si O Si Si O Si Si O O O O O O Si O O O O Si O O O O Si Si Si O O O Si Si Si O O O O O O O Si O O O Si O O Si Si O O Hf Hf O Hf Hf O Hf O O O O O Hf O O O O Hf O O Hf Hf Hf Hf Hf O Hf O O Hf Hf O O O O O O O O Hf O O Hf O Hf O O O O O Hf O O Hf O O O O O Hf O O O O Hf O Hf O O O Hf O Ba In O In O O O O Ba", "tags": "111000101010110100111100010011000101110011101011010100111101110001110000212121122211121111122121111122212111222222222221211111122122211121121222111111111", "positions_angstrom": [[7.993, 10.44, 10.526], [1.513, 7.674, 9.951], [7.937, 6.593, 12.411], [3.056, 2.138, 5.271], [9.836, 2.84, 7.564], [6.588, 8.017, 8.521], [9.47, 7.105, 12.235], [6.633, 6.939, 7.317], [2.884, 8.236, 9.339], [5.746, 5.693, 6.829], [5.533, 3.605, 11.207], [9.728, 3.36, 6.01], [10.049, 9.376, 10.076], [2.004, 0.157, 14.461], [7.892, 8.933, 8.366], [1.979, 0.026, 11.703], [4.562, 0.267, 6.438], [6.863, 2.815, 7.504], [6.66, 6.516, 11.404], [10.024, 0.748, 12.025], [5.991, 2.619, 12.404], [6.674, 7.284, 9.976], [1.737, 2.535, 6.105], [1.404, 1.349, 7.181], [3.181, 6.99, 6.684], [0.782, 6.223, 9.996], [0.522, 5.616, 8.513], [4.098, 9.515, 7.305], [9.293, 9.944, 11.433], [3.641, 8.979, 13.122], [2.936, 9.624, 8.457], [5.341, 8.984, 8.194], [10.031, 4.957, 6.135], [10.228, 1.518, 16.194], [1.696, 6.51, 6.283], [0.917, 1.211, 11.249], [3.939, 8.384, 10.551], [3.134, 6.538, 12.293], [3.284, 7.019, 8.319], [5.412, 4.876, 8.19], [2.858, 10.428, 13.098], [0.643, 1.494, 9.67], [6.473, 4.931, 11.221], [1.871, 3.975, 6.873], [4.042, 4.221, 11.183], [6.883, 3.196, 5.909], [0.053, 5.636, 14.655], [2.833, 4.994, 11.912], [3.531, 8.483, 6.182], [2.732, 4.29, 13.361], [0.426, 2.668, 5.149], [4.023, 7.831, 12.056], [5.512, 3.273, 8.304], [0.095, 1.511, 8.137], [9.891, 6.562, 10.768], [10.133, 4.147, 14.117], [1.599, 5.124, 10.868], [0.02, 6.616, 13.336], [6.562, 4.777, 5.78], [3.987, 1.079, 12.991], [6.446, 0.385, 14.016], [8.813, 9.935, 9.156], [9.449, 0.382, 8.039], [4.343, 6.039, 6.104], [8.344, 2.953, 5.302], [5.438, 1.529, 13.572], [5.665, 2.792, 9.82], [5.557, 7.323, 12.318], [0.892, 5.282, 6.975], [4.426, 1.811, 6.062], [4.299, 2.592, 7.485], [5.72, 2.302, 5.214], [7.346, 1.85, 22.421], [0.218, 3.016, 18.771], [2.093, 0.706, 22.84], [0.311, 8.456, 18.71], [3.846, 1.856, 22.42], [5.656, 9.67, 19.154], [9.048, 0.368, 17.413], [2.09, 5.96, 22.848], [0.343, 3.109, 20.842], [9.093, 8.399, 22.79], [0.746, 6.753, 17.85], [0.12, 4.267, 17.248], [3.653, 2.646, 18.64], [5.598, 0.706, 22.844], [1.353, 2.575, 11.912], [5.229, 5.631, 15.529], [7.219, 6.802, 17.156], [7.263, 2.942, 18.706], [7.306, 1.557, 17.052], [0.341, 5.635, 21.034], [3.841, 7.11, 22.418], [1.707, 0.876, 16.385], [9.094, 9.767, 21.311], [5.53, 5.595, 17.548], [7.323, 8.208, 18.672], [5.651, 4.299, 19.177], [9.011, 5.666, 17.552], [5.622, 7.095, 19.017], [9.091, 5.958, 22.851], [0.343, 1.852, 22.421], [5.595, 9.771, 21.315], [4.689, 9.058, 16.874], [5.593, 5.962, 22.848], [2.182, 9.169, 19.144], [5.516, 1.792, 18.856], [3.748, 1.082, 17.167], [7.346, 0.384, 21.023], [5.593, 3.148, 22.795], [9.094, 3.144, 22.804], [2.092, 9.773, 21.312], [2.09, 8.401, 22.784], [0.342, 8.361, 20.831], [7.344, 7.107, 22.42], [0.342, 0.388, 21.026], [9.093, 4.517, 21.329], [7.353, 3.107, 20.842], [5.59, 8.402, 22.79], [2.048, 4.211, 19.157], [3.844, 8.362, 20.832], [0.359, 9.782, 17.172], [1.973, 5.328, 17.303], [3.835, 4.059, 17.229], [9.102, 1.789, 18.839], [5.628, 0.312, 17.404], [9.045, 7.165, 18.891], [7.348, 8.356, 20.834], [3.842, 5.634, 21.035], [1.731, 1.749, 18.369], [3.847, 0.388, 21.028], [5.593, 4.522, 21.326], [2.095, 3.147, 22.796], [5.286, 2.532, 14.851], [9.007, 4.327, 19.237], [7.382, 4.297, 17.204], [0.342, 7.109, 22.418], [7.46, 9.541, 17.07], [4.007, 8.308, 18.611], [9.092, 0.701, 22.842], [9.079, 9.64, 19.152], [7.345, 5.634, 21.034], [2.09, 4.52, 21.324], [3.845, 3.11, 20.838], [6.417, 8.118, 14.877], [1.21, 2.893, 13.866], [9.352, 6.126, 15.618], [3.96, 4.064, 15.052], [1.526, 5.646, 15.362], [2.212, 2.7, 15.591], [9.251, 8.72, 12.468], [3.534, 6.575, 17.72], [7.941, 2.998, 14.915]]}, "structure_after_r2SCAN": {"cell_angstrom": [10.5, 10.5, 28.0], "elements": "O O O O O Si Si O Si Si Si Si O O O O O O Si O O O Si O Si Si O Si Si O O O O O O Si O O O O Si O O O O Si Si Si O O O Si Si Si O O O O O O O Si O O O Si O O Si Si O O Hf Hf O Hf Hf O Hf O O O O O Hf O O O O Hf O O Hf Hf Hf Hf Hf O Hf O O Hf Hf O O O O O O O O Hf O O Hf O Hf O O O O O Hf O O Hf O O O O O Hf O O O O Hf O Hf O O O Hf O Ba In O In O O O O Ba", "tags": "111000101010110100111100010011000101110011101011010100111101110001110000212121122211121111122121111122212111222222222221211111122122211121121222111111111", "positions_angstrom": [[7.808, 10.672, 10.355], [1.387, 7.761, 9.842], [7.795, 6.492, 12.301], [3.056, 2.138, 5.271], [9.836, 2.84, 7.564], [6.588, 8.017, 8.521], [9.18, 7.314, 12.011], [6.633, 6.939, 7.317], [2.821, 8.244, 9.316], [5.746, 5.693, 6.829], [5.172, 3.719, 11.177], [9.728, 3.36, 6.01], [9.858, 9.485, 10.196], [1.945, 0.329, 14.54], [7.892, 8.933, 8.366], [1.745, 0.217, 11.801], [4.562, 0.267, 6.438], [6.863, 2.815, 7.504], [6.429, 6.629, 11.419], [9.746, 0.835, 12.087], [5.634, 2.929, 12.514], [6.604, 7.327, 9.979], [1.737, 2.535, 6.105], [1.404, 1.349, 7.181], [3.181, 6.99, 6.684], [0.597, 6.347, 9.949], [0.522, 5.616, 8.513], [4.098, 9.515, 7.305], [8.952, 10.136, 11.417], [3.352, 9.027, 13.111], [2.936, 9.624, 8.457], [5.341, 8.984, 8.194], [10.031, 4.957, 6.135], [10.1, 2.1, 15.708], [1.696, 6.51, 6.283], [0.657, 1.365, 11.355], [3.809, 8.468, 10.559], [3.182, 6.51, 12.159], [3.284, 7.019, 8.319], [5.412, 4.876, 8.19], [2.679, 10.54, 13.139], [0.522, 1.569, 9.722], [5.961, 5.125, 11.26], [1.871, 3.975, 6.873], [3.622, 4.098, 11.079], [6.883, 3.196, 5.909], [-0.13, 6.265, 14.429], [2.575, 5.04, 11.886], [3.531, 8.483, 6.182], [2.416, 4.434, 13.352], [0.426, 2.668, 5.149], [3.88, 7.924, 12.068], [5.512, 3.273, 8.304], [0.095, 1.511, 8.137], [9.643, 6.768, 10.553], [9.842, 4.793, 13.979], [1.288, 5.304, 10.957], [-0.114, 7.14, 13.035], [6.562, 4.777, 5.78], [3.906, 1.078, 12.927], [6.455, 0.666, 13.826], [8.728, 10.01, 9.137], [9.449, 0.382, 8.039], [4.343, 6.039, 6.104], [8.344, 2.953, 5.302], [5.263, 1.668, 13.558], [5.564, 2.875, 9.86], [5.48, 7.611, 12.325], [0.892, 5.282, 6.975], [4.426, 1.811, 6.062], [4.299, 2.592, 7.485], [5.72, 2.302, 5.214], [7.123, 2.669, 22.101], [0.017, 3.809, 18.479], [1.87, 1.525, 22.52], [0.049, 9.193, 18.428], [3.622, 2.676, 22.1], [5.44, 10.474, 18.801], [8.826, 1.157, 17.024], [1.867, 6.779, 22.528], [0.119, 3.929, 20.522], [8.87, 9.219, 22.47], [0.509, 7.47, 17.589], [-0.072, 5.004, 16.914], [3.368, 3.292, 18.435], [5.374, 1.525, 22.524], [0.906, 2.747, 12.071], [5.192, 5.728, 15.211], [6.988, 7.538, 16.869], [7.088, 3.7, 18.381], [7.165, 2.377, 16.665], [0.117, 6.454, 20.714], [3.617, 7.929, 22.098], [1.593, 1.271, 16.312], [8.87, 10.587, 20.991], [5.315, 6.301, 17.246], [7.072, 9.016, 18.363], [5.495, 5.126, 18.865], [8.841, 6.445, 17.279], [5.375, 7.885, 18.688], [8.867, 6.777, 22.531], [0.119, 2.672, 22.101], [5.371, 10.59, 20.995], [4.588, 9.8, 16.473], [5.369, 6.781, 22.527], [1.96, 9.928, 18.743], [5.328, 2.623, 18.402], [3.453, 1.576, 17.193], [7.122, 1.204, 20.703], [5.369, 3.967, 22.475], [8.87, 3.964, 22.483], [1.869, 10.593, 20.992], [1.866, 9.22, 22.464], [0.119, 9.18, 20.511], [7.12, 7.926, 22.1], [0.119, 1.207, 20.705], [8.869, 5.336, 21.008], [7.129, 3.927, 20.522], [5.366, 9.221, 22.47], [1.81, 4.992, 18.867], [3.62, 9.181, 20.512], [0.051, 10.433, 16.865], [1.798, 6.104, 17.023], [3.544, 4.698, 17.02], [8.916, 2.579, 18.462], [5.444, 1.137, 16.901], [8.8, 7.955, 18.595], [7.124, 9.176, 20.514], [3.619, 6.453, 20.715], [1.44, 2.434, 18.203], [3.623, 1.207, 20.708], [5.37, 5.341, 21.006], [1.871, 3.966, 22.475], [4.97, 2.467, 14.978], [8.832, 5.126, 18.938], [7.25, 5.072, 16.937], [0.118, 7.928, 22.097], [7.273, 10.318, 16.745], [3.84, 9.14, 18.214], [8.868, 1.52, 22.521], [8.843, 10.442, 18.836], [7.122, 6.453, 20.714], [1.867, 5.34, 21.004], [3.621, 3.929, 20.518], [6.573, 8.739, 14.594], [0.624, 3.219, 14.021], [9.166, 6.901, 15.32], [3.734, 4.225, 14.944], [1.35, 6.302, 15.088], [2.044, 3.029, 15.476], [8.572, 8.844, 12.305], [3.388, 7.35, 17.274], [7.36, 4.176, 14.535]]}, "run_times": ["melt and quench of 2 cells with the learned potential PET-MAD, 64 runs (153 atoms): 2,117 to 4,718 s each on 4 vCPUs (AMD EPYC, Intel Xeon).", "r²SCAN relaxation, 128 runs (153 atoms): 93 to 873 s each on 16 vCPUs (AMD EPYC, Intel Xeon).", "HSE06 single point, 4 runs (153 atoms): 339 to 853 s each on 16 vCPUs (AMD EPYC, Intel Xeon)."]}